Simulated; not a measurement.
{"formula": "RbAgFe2Br8", "space_group": "P-3", "property": "band gap", "method": {"name": "HSE06, without phonons or spin–orbit coupling", "program": "dft", "known_error": "In our tests on 44 magnetic insulators of 3d metals, HSE06 missed the measured gap, mostly an edge of absorption, by 0.7 eV on average, and was usually too wide."}, "notes": ["Whether the gap is direct is judged in the zone of the magnetic cell, which is twice as large as the crystal's primitive cell and folds its bands.", "The remaining notes are on the crystal's structure and ground state.", "r²SCAN+U+rVV10 can choose the wrong magnetic order, or give one to a crystal that really has none."], "values": {"band_gap_eV": 2.45, "gap_type": "direct", "least_direct_gap_eV": 2.45, "sizes_of_the_largest_moments_within_atomic_spheres_μB": {"Fe": 3.91, "Br": 0.14}}, "structure": {"cell": {"a": 6.692, "c": 9.559}, "sites": [["Rb", "1a", 0, 0, 0], ["Ag", "1b", 0, 0, 0.5], ["Fe", "2d", "1/3", "2/3", 0.2506], ["Br", "2d", "1/3", "2/3", 0.0049], ["Br", "6g", -0.0065, 0.3327, 0.323]], "relaxed_in": "r²SCAN+U+rVV10 (U = 2.5 eV on Fe)", "starting_structure": "a calculated one from the Alexandria database"}, "ground_state": {"method": "r²SCAN+U+rVV10", "program": "dft", "energy_above_hull_meV_per_atom": 9, "band_gap_eV": 1.62, "magnetic_order": "antiferromagnetic"}, "run_times": {"this_property": ["HSE06 single point with band energies (24 atoms, 12 k-points, bands at 7 k-points, spin-polarised): 86 s on 32 vCPUs (Intel Xeon)."]}}